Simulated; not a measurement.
{"formula": "Cd2Ge3O8", "space_group": "C2/m", "property": "spin–orbit splittings at the band edges", "method": {"name": "r²SCAN with spin–orbit coupling", "program": "dft", "known_error": "In our tests on 11 semiconductors with no atom heavier than tellurium, r²SCAN's split-off energies were typically 5% under the measured ones (in Carrier and Wei, arXiv:cond-mat/0403409), while its gaps are usually too narrow, and its spin splittings have had only one test against measurement (Sakano et al., arXiv:1205.3005)."}, "notes": ["The bands, and so the gap, were made self-consistent with spin–orbit coupling, with no atom moved.", "The crystal has an inversion, which with time reversal keeps every level twofold, so no band's spins are split.", "Coordinates of k are in the reciprocal axes of the conventional cell.", "The remaining notes are on the crystal's structure and ground state.", "The gap of an oxide of Zn, Cd, In or tetravalent Sn in r²SCAN is often half the real one."], "structure": {"cell": {"a": 10.869, "b": 5.842, "c": 4.934, "beta": 109.43}, "sites": [["Cd", "4i", 0.2787, 0, 0.8394], ["Ge", "2a", 0, 0, 0], ["Ge", "4h", 0, 0.2628, 0.5], ["O", "4i", 0.0975, 0, 0.4017], ["O", "4i", 0.395, 0, 0.5476], ["O", "8j", 0.1008, 0.2213, 0.8884]], "relaxed_in": "r²SCAN", "starting_structure": "a calculated one from the Alexandria database"}, "values": {"r²SCAN_gap_without_the_coupling_eV": 2.47, "r²SCAN_gap_with_the_coupling_eV": 2.47, "valence_top_at": "zone-boundary point k = (0, 0, 0.5)", "conduction_bottom_at": "Γ", "valence_spin_splitting_meV": 0, "valence_spin_splitting_coefficient_α_eV_Å": 0, "conduction_spin_splitting_meV": 0, "conduction_spin_splitting_coefficient_α_eV_Å": 0}, "ground_state": {"method": "r²SCAN", "program": "dft", "energy_above_hull_meV_per_atom": 0, "magnetic_order": "none"}, "notes_on_the_results": {"notes": ["Without the coupling, neither edge is a threefold level that lies clear of the other bands, so no split-off energy is given."]}, "run_times": {"this_property": ["r²SCAN+SOC single point with band energies (13 atoms, 72 k-points, with a search for the band edges over many further k-points): 12 s on 16 vCPUs (AMD EPYC)."]}}